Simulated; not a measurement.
{"formula": "Au4Sn2BiSb", "space_group": "I4/mmm", "property": "optical response and colour of a metal", "method": {"name": "r²SCAN", "program": "dft", "known_error": "In our tests on 21 metals, its reflectance near 633 nm missed the measured one by 4 percentage points in the median, but by 19 to 28 in copper, TiN and AuAl₂, and in an earlier test by 38 in VN."}, "notes": ["The spectrum is that of independent particles, without local fields or spin–orbit coupling. The free electrons' damping isn't calculated, but taken as 0.1 eV. The transitions between bands are smeared by 0.1 eV, and their lifetimes, which would smooth peaks and dips, are left out.", "A reflectance is a flat surface's at normal incidence, and the colour is that of its mirror reflection in daylight. They and ε are means over polarisations. The film is free-standing and has that mean ε, and the sunlight is AM1.5G. The sphere is far smaller than the wavelength, and a value for a range is a mean over photon energy. The dip is the lowest clear local minimum from 390 to 750 nm, and its place is only rough.", "r²SCAN puts the filled d bands of Au too high, so any transitions from them begin too low, in a true metal by some tenths of an eV.", "The lowest plasmon is taken as the first energy at which ε₁ rises through zero with an ε₂ under 2, or under 5 if that zero is sharp. The strongest peak of energy loss can lie far higher. Over 8 eV ε₁ often grazes zero, so the plasmon can be many eV wide, and another zero could have counted. Its energy hasn't been tested against measurement."], "structure": {"cell": {"a": 5.743, "c": 11.514}, "sites": [["Au", "4c", 0, 0.5, 0], ["Au", "4e", 0, 0, 0.2551], ["Sn", "4d", 0, 0.5, 0.25], ["Bi", "2a", 0, 0, 0], ["Sb", "2b", 0, 0, 0.5]], "relaxed_in": "r²SCAN", "starting_structure": "a calculated one from the Alexandria database"}, "values": {"unscreened_plasma_energy_of_free_electrons_eV": 8.86, "least_unscreened_plasma_energy_over_polarisations_eV": 8.16, "polarisation_of_plasmon_and_onset": "across c", "lowest_plasmon_eV": 9.9, "interband_onset_eV": null, "reflectance_percent": {"450 nm": 85, "550 nm": 83, "633 nm": 78, "650 nm": 78}, "permittivity_at_633_nm": {"ε1": -25, "ε2": 25}, "dip_in_reflectance": {"wavelength_nm": 630, "reflectance_percent": 78}, "interband_ε2": {"0.5 eV": 64, "0.75 eV": 43, "1 eV": 33, "1.25 eV": 28, "1.5 eV": 25, "2 eV": 24, "3 eV": 5.5, "5 eV": 3.0}, "plasmonic_quality_−ε1/ε2_at_633_nm": 1.0, "colour_CIELAB": {"L*": 93, "a*": -2, "b*": -2, "C*": 3}, "sunlight_absorbed_by_an_opaque_piece_percent": 15, "daylight_through_a_10_nm_film_percent": 14, "width_of_hyperbolic_range_eV": 0.0, "absorption_of_a_small_sphere_in_water_um2_per_um3": {"400 to 700 nm": 6.3, "700 to 1350 nm": 1.8}, "mean_interband_ε2_from_800_to_2500_nm": 36}, "ground_state": {"method": "r²SCAN", "program": "dft", "energy_above_hull_meV_per_atom": 42, "magnetic_order": "none"}, "notes_on_the_results": {"notes": ["The free electrons' plasma energy is 8.86 eV (9.2 across c and 8.2 along c). The plasmon is given for light polarised across c, where the crystal conducts best. With the transitions between bands, the lowest plasmon lies at 9.90 eV, where that polarisation's ε₁ rises through zero and ε₂, with the free electrons' part, is 1.3.", "Up to 8 eV, the mean ε₂ of the transitions between bands has a local peak of 3.0 at 5.1 eV. For light polarised across c, the ε₂ of the transitions between bands is already over 1 at 0.3 eV, the lowest energy that is looked at, so no onset is given. A clear window, in which it stays under 1 just above the plasmon, is looked for only where the plasmon lies under 5 eV.", "The absorption of a small sphere of it in water has no strong, clear peak between 0.5 and 5 eV, but rises to 175 μm² per μm³ by 5 eV. The sphere's plasmon needs ε₁ near −3.5 and a small ε₂.", "The remaining notes are on the crystal's structure and ground state.", "The crystal's relaxation began in space group Fmmm with 8 atoms in the primitive cell, and ended within 0.03 Å of the higher symmetry of space group I4/mmm."]}, "run_times": {"this_property": ["r²SCAN single point with independent-particle optics (8 atoms, 360 k-points, 124 bands, k·p interpolation between the k-points): 2.8 min on 4 vCPUs (AMD EPYC)."]}}